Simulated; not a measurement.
{"formula": "Ba2Ti11O24", "space_group": "P1", "property": "elastic stiffness", "method": {"name": "r²SCAN, from the stresses under strains of about 1% with the atoms relaxed, at 0 K", "program": "dft", "known_error": "In our tests of r²SCAN on semiconductors and insulators without moments, the bulk modulus was typically 6% from the measured one (167 crystals), and the shear modulus 4%, mostly too high (57)."}, "notes": ["The constants are the independent ones, in Voigt's notation, with x along a and y in the plane of a and b.", "The first three moduli are a polycrystal's, as Hill's means of Reuss's and Voigt's bounds, and they give the sound speeds and the Debye temperature. The hydrostatic bulk modulus is a single crystal's, in the limit of zero pressure. The minimum conductivity is Cahill's estimate of what vibrations alone would carry in the same solid fully disordered, at high temperature, and isn't the crystal's.", "An elastically stable crystal can still have unstable vibrations.", "The remaining notes are on the crystal's structure and ground state.", "In a wide-gap oxide of Ti, V, Nb, Ta, Mo or W, the gap in r²SCAN is typically 0 to 15% below the measured edge of absorption, by our tests."], "caution": "Some of these results are doubtful; see the notes after them.", "structure": {"cell": {"a": 7.144, "b": 7.418, "c": 8.898, "alpha": 77.91, "beta": 77.63, "gamma": 84.85}, "sites": [["Ba", "1a", -0.0036, -0.0166, 0.0109], ["Ba", "1a", 0.0157, 0.0104, 0.4391], ["Ti", "1a", 0.2054, 0.5427, 0.7561], ["Ti", "1a", 0.2117, 0.541, 0.4204], ["Ti", "1a", 0.2197, 0.5194, 0.0925], ["Ti", "1a", 0.5, 0.1664, 0.9462], ["Ti", "1a", 0.4989, 0.1859, 0.6048], ["Ti", "1a", 0.5209, 0.1694, 0.2651], ["Ti", "1a", 0.5349, 0.8195, 0.4817], ["Ti", "1a", 0.5348, 0.8181, 0.8375], ["Ti", "1a", 0.8258, 0.4906, 0.3245], ["Ti", "1a", 0.8278, 0.4848, 0.004], ["Ti", "1a", 0.8415, 0.4577, 0.6691], ["O", "1a", 0.0464, 0.641, 0.931], ["O", "1a", 0.0474, 0.6461, 0.603], ["O", "1a", 0.0544, 0.6497, 0.2641], ["O", "1a", 0.3218, 0.3952, 0.5963], ["O", "1a", 0.3264, 0.395, 0.9247], ["O", "1a", 0.3398, 0.4068, 0.2626], ["O", "1a", 0.3632, 0.0905, 0.1489], ["O", "1a", 0.3655, 0.0658, 0.8159], ["O", "1a", 0.3735, 0.0702, 0.4731], ["O", "1a", 0.3507, 0.7287, 0.0121], ["O", "1a", 0.3564, 0.7392, 0.3896], ["O", "1a", 0.3777, 0.7274, 0.6969], ["O", "1a", 0.6486, 0.2859, 0.7236], ["O", "1a", 0.6595, 0.2865, 0.4011], ["O", "1a", 0.6694, 0.2695, 0.0569], ["O", "1a", 0.6514, 0.9482, 0.6178], ["O", "1a", 0.6678, 0.9567, 0.9271], ["O", "1a", 0.6882, 0.9641, 0.2993], ["O", "1a", 0.7062, 0.6075, 0.8319], ["O", "1a", 0.7131, 0.618, 0.4952], ["O", "1a", 0.7141, 0.6061, 0.1613], ["O", "1a", 0.9808, 0.3551, 0.8253], ["O", "1a", 0.9846, 0.3567, 0.1634], ["O", "1a", 0.9841, 0.3625, 0.4936]], "relaxed_in": "r²SCAN", "starting_structure": "a calculated one from the Materials Project"}, "values": {"bulk_modulus_GPa": 128, "shear_modulus_GPa": 51.8, "young_modulus_GPa": 137, "poisson_ratio": 0.32, "elastically_stable": true, "elastic_constants_GPa": {"C11": 190, "C12": 93.9, "C13": 75.1, "C22": 205, "C23": 92.2, "C33": 297, "C44": 55.1, "C55": 68.0, "C66": 31.9, "C14": -7.4, "C15": -1.2, "C16": 31.4, "C24": -4.2, "C25": -1.0, "C26": 0.3, "C34": 16.7, "C35": 17.9, "C36": 13.4, "C45": 6.3, "C46": 8.0, "C56": 6.6}, "density_g_per_cm3": 4.37, "hydrostatic_bulk_modulus_GPa": 120, "bulk_modulus_bounds_GPa": [120, 135], "shear_modulus_bounds_GPa": [43.9, 59.7], "universal_anisotropy_index": 1.9, "bulk_over_shear_modulus": 2.46, "young_moduli_along_x_y_z_GPa": [110, 138, 237], "linear_compressibilities_along_x_y_z_per_TPa": [4.48, 2.06, 1.78], "longitudinal_sound_speed_km_per_s": 6.7, "transverse_sound_speed_km_per_s": 3.44, "mean_sound_speed_km_per_s": 3.85, "debye_temperature_K": 499, "minimum_lattice_thermal_conductivity_W_per_m_K": 1.4}, "ground_state": {"method": "r²SCAN", "program": "dft", "energy_above_hull_meV_per_atom": 29, "magnetic_order": "none"}, "notes_on_the_results": {"notes": ["The crystal is so anisotropic that its polycrystal's shear modulus, and what follows from that, is only a rough guide."]}, "run_times": {"this_property": ["r²SCAN relaxation in a fixed cell for the elastic constants, 13 runs (37 atoms, 48 k-points): from 43 s (3 steps) to 3.8 min (6 steps) on 16 vCPUs, summing to 24 min."]}}